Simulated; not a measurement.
{"formula": "Ba3MgNb2O9", "space_group": "P-3m1", "property": "relaxed structure and ground state", "method": {"name": "RPBE", "program": "dft", "in_general": "The crystal is relaxed with density functional theory in a plane-wave PAW code, using RPBE, a GGA functional, with spin. DFT starts from a learned potential's guess (PET-MAD or PET-OMat) where that lies near the starting structure, and from the starting structure too where the guess goes far. A few collinear magnetic orders are tried wherever a moment survives, and the relaxation keeps the starting symmetry unless such an order lowers it. All this is at 0 K, for perfectly ordered crystals, without zero-point energy, spin–orbit coupling, a Hubbard U or long-range dispersion forces."}, "values": {"volume_Å3_per_atom": 14.42, "density_g_per_cm3": 5.88, "formation_energy_eV_per_atom": -2.74, "band_gap_eV": 2.84, "least_direct_gap_eV": 2.99, "magnetic_order": "none"}, "structure": {"cell": {"a": 5.883, "c": 7.218}, "sites": [["Ba", "1a", 0, 0, 0], ["Ba", "2d", "1/3", "2/3", 0.3296], ["Mg", "1b", 0, 0, 0.5], ["Nb", "2d", "1/3", "2/3", 0.8206], ["O", "3e", 0.5, 0, 0], ["O", "6i", 0.1728, 0.8272, 0.6757]], "relaxed_in": "RPBE", "starting_structure": "a measured one from the Crystallography Open Database", "before_relaxation": {"space_group": "P-3m1", "cell": {"a": 5.775, "c": 7.088}, "sites": [["Ba", "1a", 0, 0, 0], ["Ba", "2d", "1/3", "2/3", 0.3319], ["Mg", "1b", 0, 0, 0.5], ["Nb", "2d", "1/3", "2/3", 0.8208], ["O", "3e", 0.5, 0, 0], ["O", "6i", 0.1706, 0.8294, 0.6743]]}}, "measured": ["Measured at an unlisted temperature: a = 5.775 Å and c = 7.088 Å (Lufaso, Chemistry of Materials, 2004; COD 4000398). The relaxed volume is 5.7% larger. In the measured cell, the relaxed fractional coordinates put every atom within 0.03 Å of its measured place."], "notes_on_the_results": {"notes": ["Relaxed Ba₃MgNb₂O₉: space group P-3m1, 15 atoms in the primitive cell, 14.42 Å³ per atom, 5.88 g/cm³", "Neighbours: Ba1 has 12 O (6 at 2.93 and 6 at 2.94 Å) [BaO₁₂ cuboctahedron]. Ba2 has 12 O (3 at 2.92, 6 at 2.94 and 3 at 2.99 Å) [BaO₁₂ cuboctahedron]. Mg has 6 O at 2.17 Å [MgO₆ octahedron]. Nb has 6 O (3 at 1.94 and 3 at 2.14 Å) [NbO₆ octahedron, uneven bonds, angles 87 to 94°]. O1 has 2 Nb at 2.14 Å (180° apart) and 4 Ba (2 at 2.92 and 2 at 2.94 Å). O2 has 1 Nb at 1.94 Å, 1 Mg at 2.17 Å and 4 Ba (1 at 2.93, 2 at 2.94 and 1 at 2.99 Å). The shortest Ba–Nb distance is 3.54 Å and Ba–Mg 3.61 Å.", "Formation energy: −2.740 eV per atom, from bcc Ba (space group Im-3m), hcp Mg (space group P6_3/mmc), bcc Nb (space group Im-3m) and O₂ molecules.", "Magnetism: no moments survive from a start with parallel spins.", "Band gap (RPBE): 2.84 eV, indirect, from A to Γ. The least direct gap is 2.99 eV, at Γ."]}, "run_times": {"this_calculation": ["RPBE single point, 2 runs (15 atoms): 10 s (4×4×4 k-mesh, spin-polarised) and 14 s (240 k-points) on 4 vCPUs (Intel Xeon).", "RPBE relaxation (15 atoms, 4×4×4 k-mesh, 6 steps): 14 s on 4 vCPUs (Intel Xeon).", "RPBE single point with band energies, 2 runs (15 atoms, 4×4×4 k-mesh): 8 s (bands at 7 k-points) and 11 s (bands at 39 k-points) on 4 vCPUs (Intel Xeon).", "Together these used 3.8 vCPU-minutes."]}}